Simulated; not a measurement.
{"formula": "Ca2IrC2", "space_group": "P-3m1", "property": "optical response and colour of a metal", "method": {"name": "r²SCAN", "program": "dft", "known_error": "In our tests on 21 metals, its reflectance near 633 nm missed the measured one by 4 percentage points in the median, but by 19 to 28 in copper, TiN and AuAl₂, and in an earlier test by 38 in VN."}, "notes": ["The spectrum is that of independent particles, without local fields or spin–orbit coupling. The free electrons' damping isn't calculated, but taken as 0.1 eV. The transitions between bands are smeared by 0.1 eV, and their lifetimes, which would smooth peaks and dips, are left out.", "A reflectance is a flat surface's at normal incidence, and the colour is that of its mirror reflection in daylight. They and ε are means over polarisations. The film is free-standing and has that mean ε, and the sunlight is AM1.5G. The sphere is far smaller than the wavelength, and a value for a range is a mean over photon energy.", "The lowest plasmon is taken as the first energy at which ε₁ rises through zero with an ε₂ under 2, or under 5 if that zero is sharp. The strongest peak of energy loss can lie far higher."], "values": {"unscreened_plasma_energy_of_free_electrons_eV": 3.68, "least_unscreened_plasma_energy_over_polarisations_eV": 2.24, "polarisation_of_plasmon_and_onset": "along c", "lowest_plasmon_eV": 1.06, "interband_onset_eV": 0.98, "width_of_clear_window_above_plasmon_eV": 0.0, "reflectance_percent": {"450 nm": 42, "550 nm": 39, "633 nm": 35, "650 nm": 34}, "permittivity_at_633_nm": {"ε1": -0.99, "ε2": 7.6}, "interband_ε2": {"0.5 eV": 5.0, "0.75 eV": 6.6, "1 eV": 9.1, "1.25 eV": 7.2, "1.5 eV": 15, "2 eV": 6.8, "3 eV": 6.0, "5 eV": 5.3}, "plasmonic_quality_−ε1/ε2_at_633_nm": 0.13, "colour_CIELAB": {"L*": 69, "a*": -4, "b*": -5, "C*": 6}, "sunlight_absorbed_by_an_opaque_piece_percent": 60, "daylight_through_a_10_nm_film_percent": 52, "width_of_hyperbolic_range_eV": 0.0, "absorption_of_a_small_sphere_in_water_um2_per_um3": {"400 to 700 nm": 15, "700 to 1350 nm": 11}, "mean_interband_ε2_from_800_to_2500_nm": 8.6}, "structure": {"cell": {"a": 4.49, "c": 5.282}, "sites": [["Ca", "2d", "1/3", "2/3", 0.2484], ["Ir", "1a", 0, 0, 0], ["C", "2c", 0, 0, 0.3759]], "relaxed_in": "r²SCAN", "starting_structure": "a guess, made by putting other elements into another crystal's structure, and relaxing or resizing it with learned potentials"}, "ground_state": {"method": "r²SCAN", "program": "dft", "energy_above_hull_meV_per_atom": 0, "magnetic_order": "none"}, "notes_on_the_results": {"notes": ["The free electrons' plasma energy is 3.68 eV (2.2 across c and 5.5 along c). The plasmon is given for light polarised along c, where the crystal conducts best. With the transitions between bands, the lowest plasmon lies at 1.06 eV, where that polarisation's ε₁ rises through zero and ε₂, with the free electrons' part, is 4.0. With such a loss a zero counts only if its width is under a fifth of its energy, and this one's width is 0.09 eV, which depends on the assumed damping. By axis, the lowest plasmons are: none under 8 eV (a zero at 0.59 eV is too damped) across c and 1.06 eV along c.", "Up to 8 eV, the mean ε₂ of the transitions between bands has 5 peaks, of which the lowest in energy and the most prominent are 9.6 at 1.0 eV, 15 at 1.6 eV, 9.0 at 2.6 eV and 8.0 at 4.0 eV. For light polarised along c, the ε₂ of the transitions between bands first reaches 1 at 0.98 eV. It is over 1 at the plasmon, so no clear window, in which it would stay under 1, opens there.", "At 633 nm, by axis, ε is 5.6 + 1.2i across c and −14 + 20i along c. Depending on the polarisation, it reflects 17% across c and 70% along c, a contrast of 53 points.", "Between 0.5 and 5 eV, a small sphere of it in water absorbs with its most prominent peak at 4.56 eV, where its cross-section for each volume is 72 μm² per μm³ and ε is −2.6 + 3.7i for the polarisation that absorbs most. The sphere's plasmon needs ε₁ near −3.5 and a small ε₂.", "From 1.63 eV to 3.52 eV, ε₁ is negative for one polarisation and positive for another, and that is the widest of several such stretches. But to count as hyperbolic it has to be larger in size than ε₂ in both, and no such range is 0.05 eV wide. Within that stretch it comes nearest at 2.57 eV, where ε is 8.3 + 8.9i across c and −8.8 + 9.5i along c.", "The remaining notes are on the crystal's structure and ground state.", "The crystal's relaxation began in space group C2/c with 10 atoms in the primitive cell, and ended within 0.03 Å of the higher symmetry of space group P-3m1."]}, "run_times": {"this_property": ["r²SCAN single point with independent-particle optics (5 atoms, 800 k-points, 67 bands, k·p interpolation between the k-points): 36 s on 4 vCPUs (AMD EPYC)."]}}